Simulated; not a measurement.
{"formula": "Mg3Ga2Se6", "space_group": "R3", "property": "lattice thermal conductivity", "of": {"temperature_K": 300}, "method": {"name": "the phonons' Boltzmann equation with three-phonon, four-phonon and isotope scattering, and wave-like tunnelling between branches, on forces from r²SCAN+rVV10", "program": "The DFT code, phono3py 4.13 and FourPhonon 1.3, with our own scripts for the force constants", "known_error": "In our test of r²SCAN near 300 K on 44 crystals that are bonded in three dimensions, it lay typically 13% above single crystals' measured values and 50% above polycrystals', and one in ten was off by a factor of 2."}, "notes": ["The crystal is taken as perfectly ordered, and any mixing of its elements on one kind of site, as in a solid solution, would usually lower the conductivity, and greatly if their masses differ widely.", "The conductivity is a mean over directions, for the perfect lattice as it is at 0 K, whether or not that survives to this temperature.", "The force constants were fitted to the forces in 128 randomly displaced supercells, with Born charges found by perturbation theory with r²SCAN.", "The strongest bonds set the cubic forces' share, which says little of a loosely held atom.", "The carriers' medians are weighted by the heat that each mode carries, and that of the free path needn't be the product of the other two. These medians follow whichever modes still carry the heat, so more scattering can raise them.", "Branches are counted from the lowest at each wavevector.", "The phonons' mesh has 729 wavevectors, and a listed mode's share of the heat is that of all its equivalent wavevectors together. The modes nearest Γ also stand for the longer waves that the mesh misses, so their shares, and those of the lowest frequencies, depend on the mesh.", "Tunnelling between branches is in the conductivity, and is left out of the shares of the heat and of the medians.", "An element's sites are numbered in the order in which the structure lists them.", "Wavevectors q are in the reciprocal axes of the conventional cell.", "The remaining notes are on the crystal's structure and ground state.", "The gap in r²SCAN+rVV10 is typically 20 to 30% too narrow, by our tests."], "values": {"conductivity_W_per_m_K": 4.2, "conductivity_by_axis_W_per_m_K": {"a": 4.1, "b": 4.1, "c": 4.5}, "isotopically_pure_conductivity_W_per_m_K": 4.3, "conductivity_in_100_nm_grains_W_per_m_K": 2.3, "frequency_below_which_heat_is_carried_in_100_nm_grains_cm-1": {"50%": 43, "90%": 108}, "percent_of_heat_by_the_lowest_three_branches_in_100_nm_grains": 67, "lattice_thermal_diffusivity_mm2_per_s": 2.9, "isochoric_heat_capacity_MJ_per_m3_K": 1.47, "heat_carriers": {"median_free_path_nm": 82, "median_speed_km_per_s": 1.8, "median_lifetime_ps": 40, "percent_of_heat_capacity_that_carries_half_the_heat": 0.88}, "frequency_below_which_heat_is_carried_cm-1": {"50%": 31, "90%": 86}, "percent_of_heat_by_frequency_cm-1": {"0 to 20": 22, "20 to 40": 41, "40 to 60": 19, "60 to 80": 5, "80 to 100": 5, "100 to 120": 3, "over 120": 5}, "percent_of_heat_by_branch": {"1": 29, "2": 34, "3": 18, "4": 2, "5": 1, "6": 1, "7 to 33": 14}, "modes_that_carry_the_most_heat": [{"branch": 3, "at": "q = (1/9, 0, 0)", "equivalent_wavevectors": 6, "frequency_cm-1": 22, "speed_km_per_s": 3.4, "lifetime_ps": 72, "percent_of_heat": 4.5}, {"branch": 2, "at": "q = (1/9, 0, 0)", "equivalent_wavevectors": 6, "frequency_cm-1": 13, "speed_km_per_s": 2.1, "lifetime_ps": 190, "percent_of_heat": 4.4}, {"branch": 1, "at": "q = (1/9, 0, 0)", "equivalent_wavevectors": 6, "frequency_cm-1": 12, "speed_km_per_s": 1.9, "lifetime_ps": 200, "percent_of_heat": 4.0}, {"branch": 2, "at": "q = (1/9, 0, 1/3)", "equivalent_wavevectors": 6, "frequency_cm-1": 19, "speed_km_per_s": 2.3, "lifetime_ps": 120, "percent_of_heat": 2.9}, {"branch": 2, "at": "q = (0, 1/9, 1/3)", "equivalent_wavevectors": 6, "frequency_cm-1": 19, "speed_km_per_s": 2.3, "lifetime_ps": 120, "percent_of_heat": 2.8}, {"branch": 3, "at": "q = (1/9, 0, 1/3)", "equivalent_wavevectors": 6, "frequency_cm-1": 31, "speed_km_per_s": 3.5, "lifetime_ps": 40, "percent_of_heat": 2.2}, {"branch": 3, "at": "q = (0, 1/9, 1/3)", "equivalent_wavevectors": 6, "frequency_cm-1": 31, "speed_km_per_s": 3.5, "lifetime_ps": 40, "percent_of_heat": 2.2}, {"branch": 3, "at": "q = (0, 0, 1/3)", "equivalent_wavevectors": 2, "frequency_cm-1": 25, "speed_km_per_s": 4.4, "lifetime_ps": 64, "percent_of_heat": 2.2}], "heat_capacity_weighted_anharmonic_linewidth_percent_of_frequency": 1.3, "cubic_forces_at_classical_thermal_displacements_percent_of_harmonic": 20, "four_phonon_percent_of_heat_carrying_phonons_scattering": 8, "tunnelling_percent_of_conductivity": 2}, "structure": {"cell": {"a": 7.1, "c": 19.692}, "sites": [["Mg", "9b", 0.0051, 0.3132, 0], ["Ga", "3a", 0, 0, 0.1685], ["Ga", "3a", 0, 0, 0.5043], ["Se", "3a", 0, 0, 0.2913], ["Se", "3a", 0, 0, 0.628], ["Se", "3a", 0, 0, 0.9449], ["Se", "9b", 0.0167, 0.3346, 0.1316]], "relaxed_in": "r²SCAN+rVV10", "starting_structure": "a calculated one, made by putting other elements into a structure from the Materials Project or the Crystallography Open Database and relaxing it with the learned potential PET-OMat"}, "ground_state": {"method": "r²SCAN+rVV10", "program": "dft", "energy_above_hull_meV_per_atom": 55, "magnetic_order": "none"}, "notes_on_the_results": {"notes": ["The conductivity would be 9% higher without four-phonon scattering, and 1% lower in the relaxation-time approximation.", "Our own correction for the longest sound waves, which phono3py's mesh samples poorly, gives 13% of the conductivity.", "The grains' walls are taken to scatter every phonon. The conductivity in grains includes 0.11 W/(m K) of tunnelling, which was calculated again with the walls' scattering added to the modes' widths.", "By the fitted force constants, the lowest optical mode at Γ is 54 cm⁻¹, moving the atoms mostly perpendicular to c, with 71% of its kinetic energy on Se (32% on Se4 and 25% on Se3), 15% on Ga and 14% on Mg; and the lowest mode of the waves that double the cell, at q = (0, 0, 3/2), is 37 cm⁻¹, moving the atoms mostly perpendicular to c, with 67% of its kinetic energy on Se (44% on Se4) and 27% on Ga (14% on Ga2 and 13% on Ga1). Under 40 cm⁻¹ the fit can be off by tens of cm⁻¹, and can hide a weak instability. A mode can be low because its atoms are heavy, so these shares needn't show which atom is held most loosely.", "A separate calculation of its harmonic spectrum, by frozen waves, found no imaginary mode at its own wavevectors."]}, "run_times": {"this_property": ["Drawing of randomly displaced supercells: 1 s on 4 vCPUs (AMD EPYC).", "r²SCAN+rVV10 single point, 132 runs: from 7 s (33 atoms, 12 k-points) to 30 s (55 atoms, 12 k-points) on 16 vCPUs, summing to 38 min.", "r²SCAN DFPT permittivity and Born charges with their ground state (11 atoms, 4×4×4 k-mesh, further k-points of its own for the field's response): 25 s on 16 vCPUs (AMD EPYC).", "phono3py and FourPhonon, phonon Boltzmann transport with three-phonon scattering and randomly sampled four-phonon processes, after a fit of force constants to given forces (11 atoms, 729 three-phonon q-points): 8.5 min on 16 vCPUs (AMD EPYC).", "Together these used 13 vCPU-hours."]}}